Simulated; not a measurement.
{"formula": "Cu7Al", "space_group": "Fm-3m", "property": "surface energy and work function", "of": {"face": "(1 1 1)", "terminations": ["Cu3Al, with 4 Cu at 2.08 Å beneath it as cut", "4 Cu, with Cu3Al at 2.08 Å beneath it as cut"]}, "method": {"name": "r²SCAN on a slab", "program": "dft", "known_error": "In our r²SCAN tests, work functions were 0.2 eV too low on average and up to 0.7 (37 faces of 16 crystals), and five elements' mean surface energies within 21% of measurement; compounds' are untested."}, "notes": ["The surface stress is rough: in our test on one face of a metal, it went from 0.8 to 1.9 N/m with the mesh and the thickness.", "The cut breaks 39.9 Cu–Cu (2.55 Å) and 13.3 Cu–Al (2.55 Å) bonds per nm², for the two new faces together.", "The slab's two sides differ, so its energy and stress are their means, and any pair of numbers is in the order of the terminations.", "The slab is bare and stoichiometric. A learned potential (PET-OMat) chose its cut and starting positions, from which r²SCAN relaxed it, with its middle held. A reconstruction may have been missed, and no other thickness was tried."], "values": {"mean_surface_energy_J_per_m2": 1.54, "work_function_eV": [4.82, 4.87], "mean_tensile_surface_stress_averaged_over_directions_N_per_m": 2.1, "outer_atoms_move_out_from_slab_middle_A": [{"Cu": -0.04, "Al": 0.1}, {"Cu": -0.04}]}, "structure": {"cell": {"a": 7.222}, "sites": [["Cu", "4a", 0, 0, 0], ["Cu", "24d", 0, 0.25, 0.25], ["Al", "4b", 0.5, 0.5, 0.5]], "relaxed_in": "r²SCAN", "starting_structure": "a calculated one from the Alexandria database", "slab": {"atoms": 24, "thickness_A": 12.5, "surface_cell": {"a": 5.11, "b": 5.11, "gamma": 120.0}}}, "ground_state": {"method": "r²SCAN", "program": "dft", "energy_above_hull_meV_per_atom": 9, "magnetic_order": "none"}, "run_times": {"this_property": ["The learned potential PET-OMat, first guess at the structure, which DFT may not use (8 atoms): 8 s on 4 vCPUs (AMD EPYC).", "The learned potential PET-OMat, screening and relaxations of candidate slabs, 3 runs (at most 112 atoms): from 23 s (1 face) to 64 s (7 faces) on 16 vCPUs (AMD EPYC), summing to 2.0 min.", "r²SCAN relaxation in a fixed cell, 3 runs (cell with vacuum): from 18 s (24 atoms, 64 k-points, 5 steps) to 47 s (32 atoms, 40 k-points, 4 steps) on 16 vCPUs (AMD EPYC), summing to 96 s.", "r²SCAN relaxation in a fixed cell (24 atoms, 64 k-points, cell with vacuum, 4 steps): 3.2 min on 4 vCPUs (AMD EPYC 7R43).", "r²SCAN single point, 5 runs: from 39 s (24 atoms, 121 k-points, cell with vacuum) to 88 s (8 atoms, 2,288 k-points) on 4 vCPUs, summing to 5.6 min.", "r²SCAN single point, 2 runs (32 atoms, 88 k-points, cell with vacuum): 35 to 63 s each on 16 vCPUs (AMD EPYC).", "Together these used 2.0 vCPU-hours.", "These runs were for 4 cuts of its faces together."]}}